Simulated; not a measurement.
{"formula": "PdGa2Br8", "space_group": "C2/m", "property": "relaxed structure and formation energy", "method": {"name": "r²SCAN+rVV10", "program": "dft", "known_error": "On crystals of molecules or chains in our tests, it missed measured formation enthalpies by 0.07 eV per atom and volumes by 3% on average. Its competing phases and elements may have used any of our builds. Put on one zero, their energies agreed within 0.13 meV per atom in nine of ten, but about one magnetic run in fifty ended in another state."}, "notes": ["A learned potential took the relaxation's first steps, and DFT finished it. No distortion of lower symmetry was looked for, except any that an order of spins or orbitals brings, so the crystal may be unstable against one.", "The hull is built from a list of measured and predicted phases of these elements, in the same method. Most of those were relaxed by a learned potential and then loosely by DFT, which in a few left the potential's cell as it was.", "In our tests the cohesive energies of 22 transition metals missed by 0.4 eV per atom on average, and a compound carries its elements' errors in proportion.", "The cohesive energy is relative to free atoms, and not to free molecules.", "A label such as Br1 counts that element's sites, in the structure's order.", "Our list of phases has no other structure of this formula, so none was compared."], "caution": "Some of these results are doubtful; see the notes after them.", "structure": {"cell": {"a": 12.584, "b": 7.721, "c": 7.033, "beta": 94.17}, "sites": [["Pd", "2a", 0, 0, 0], ["Ga", "4i", 0.2117, 0, 0.3354], ["Br", "4i", 0.1604, 0, 0.6419], ["Br", "4i", 0.3904, 0, 0.3084], ["Br", "8j", 0.1183, 0.2232, 0.1482]], "relaxed_in": "r²SCAN+rVV10", "before_relaxation": {"source": "a measured one from the Crystallography Open Database", "space_group": "C2/m", "cell": {"a": 12.67, "b": 8.076, "c": 7.215, "beta": 94.47}, "sites": [["Pd", "2a", 0, 0, 0], ["Ga", "4i", 0.2108, 0, 0.3319], ["Br", "4i", 0.166, 0, 0.6329], ["Br", "4i", 0.3876, 0, 0.2957], ["Br", "8j", 0.1155, 0.2136, 0.1507]]}}, "values": {"formation_energy_eV_per_atom": -0.771, "energy_above_hull_meV_per_atom": 1, "cohesive_energy_eV_per_atom": 2.8, "band_gap_eV": 1.62, "gap_is_direct": false, "least_direct_gap_eV": 1.67, "density_g_per_cm3": 4.31, "volume_Å3_per_atom": 30.98, "magnetic_order": "none", "dimensions_of_bonding": 0, "is_polar": false, "nearest_neighbours_Å": {"Ga–Br": 2.27, "Pd–Br": 2.46}, "neighbours": {"Pd": "6 Br (4 at 2.46 and 2 at 3.34 Å) [PdBr₄ square]", "Ga": "4 Br (1 at 2.27, 1 at 2.30 and 2 at 2.42 Å) [GaBr₄ tetrahedron, angles 91 to 115°]", "Br1": "1 Ga at 2.30 Å and 1 Pd at 3.34 Å (Ga–Br–Pd 159°)", "Br2": "1 Ga at 2.27 Å", "Br3": "1 Ga at 2.42 Å and 1 Pd at 2.46 Å (Ga–Br–Pd 89°)"}, "shortest_distances_of_other_pairs_Å": {"Pd–Ga": 3.43}, "lowest_mixture_of_other_formulas": [{"formula": "GaBr3", "space_group": "P2_1/c", "share_of_atoms": 0.727, "formation_energy_eV_per_atom": -0.912, "structure_is_from": "the Materials Project"}, {"formula": "PdBr2", "space_group": "P2_1/c", "share_of_atoms": 0.273, "formation_energy_eV_per_atom": -0.4, "structure_is_by_analogy": true}], "energy_above_that_mixture_meV_per_atom": 1}, "measured": ["Measured at an unlisted temperature: a = 12.670 Å, b = 8.076 Å, c = 7.215 Å and β = 94.47° (Gorlov et al., Zeitschrift für anorganische und allgemeine Chemie 630, 324, 2004; COD 1534664). The relaxed volume is 7.4% smaller. In the measured cell, the relaxed fractional coordinates put every atom within 0.10 Å of its measured place.", "Measured: volume 33.46 Å³/atom (diffraction)."], "notes_on_the_results": {"notes": ["Its volume ends 7% smaller than in the measured structure from which it began. The calculation leaves out thermal and zero-point expansion.", "Through its 6 Br, Pd shares edges with 2 Ga, and corners with 2 Ga. Through its 4 Br, Ga shares an edge with 1 Pd, and a corner with 1 Pd.", "The strongest bonds, judged by their lengths, form separate PdGa₂Br₈ groups, and the shortest contact between those is Pd–Br at 3.34 Å.", "The formation energy is relative to fcc Pd (ferromagnetic in r²SCAN+rVV10, unlike the real metal; the moments lower that metal by about 10 meV per Pd atom), α-Ga and solid Br₂.", "No moments survive from a start with parallel spins.", "The band gap is indirect, from a point near k = (0.07, 0, 0.38) to the zone-boundary point k = (0.5, 0.5, 0). The least direct gap lies at a point near k = (0.13, 0.4, 0.28). Here k is in the reciprocal axes of the conventional cell.", "In our tests on crystals of molecules, so narrow a gap in r²SCAN+rVV10 was typically 25 to 40% narrower than HSE06's."]}, "run_times": {"relaxation_and_ground_state": ["r²SCAN+rVV10 single point (11 atoms, 30 k-points, spin-polarised): 16 s on 4 vCPUs (AMD EPYC).", "r²SCAN+rVV10 relaxation, 2 runs (11 atoms): 8 s (30 k-points, 8 steps) and 9 s (135 k-points, 2 steps) on 16 vCPUs (AMD EPYC).", "r²SCAN+rVV10 single point with band energies, 3 runs (11 atoms, 30 k-points): from 5 s (bands at 59 k-points) to 9 s (bands at 76 k-points) on 16 vCPUs (AMD EPYC), summing to 19 s.", "Together these used 11 vCPU-minutes."]}}